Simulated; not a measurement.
{"material": "amorphous Si₆₇C₃₃ at 2.376 g/cm³", "family": "covalent amorphous films", "design": {"base": "Si", "second": "C", "second_percent": 33, "third": null, "third_percent": 0, "fourth": null, "fourth_percent": 0, "packing": 96}, "nominal_atomic_percent": {"C": 33.0, "Si": 67.0}, "method": "One cell of this glass, which learned potentials quenched from the melt and DFT then relaxed. One cell's values scatter about the glass's. Springs hindered gas molecules from forming while it was hot, and where there is Si they also hinder any O from bonding to C or H. The density is an input. So fast a quench leaves far more dangling bonds than a real film has, and the composition may really crystallise or unmix. VASP then calculated the cells in r²SCAN+rVV10 at one k-point, without spin. A cell counts as relaxed if no force is over 0.15 eV/Å. A learned potential proposes how the ions follow a strain or a field, and directions in which it slides are pinned. That can leave one cell's modulus a fifth too high. The moduli are Voigt's averages, an upper bound. Neighbours are counted within 0.4 Å of the sum of their covalent radii but not across four-membered rings, and their means are over the atoms other than hydrogen. The mean bond length averages each kind of bond's median, and leaves out bonds to hydrogen. The formation energy is from the elements' crystals and molecules, whose runs had their own cutoff and k-meshes, with no correction. The electrons' responses are plain r²SCAN's. The spectrum is of independent electrons on a finer mesh, with the empty bands raised by HSE06's shift. The index is at 633 nm, from ε∞ in a finite field, with that spectrum's dispersion. A defect's absorption can pull a cell's index below √ε∞.", "check_against_measurements": {"summary": "Against measurements on deposited films, at their measured densities, this method's mean error, and its root-mean-square error in a change, were: Young's modulus 15% high and 31% (9 cases, and 4 with no value); index 31% high and 76% (10 cases, and 7 with no value); dielectric constant κ 4% low and 23% (13 cases, and 1 with no value). Over amorphous materials of all sorts, they were 1% high and 2% for 50 bond lengths, and 1% high and 13% for 53 coordination numbers. The index did no better than predicting no change. No formation energy or thermal conductivity was compared.", "properties": {"Young's modulus": {"bar": "missed, with an error in a change of 31%, against a bar of 22% and 143% for predicting no change", "least_change_taken_as_resolved": "37%"}, "dielectric constant κ": {"bar": "missed, with an error in a change of 23%, against a bar of 15% and 40% for predicting no change", "least_change_taken_as_resolved": "27%"}, "mean bond length": {"bar": "missed, with an error in a change of 2.7% among films, against a bar of 2% and 22% for predicting no change", "least_change_taken_as_resolved": "4%"}, "mean coordination number": {"bar": "missed, with an error in a change of 13% (15% among films), against a bar of 10% and 69% for predicting no change", "least_change_taken_as_resolved": "17%"}}, "failed": {"refractive index": "an error in a change of 76%, against a bar of 3.5% and 18% for predicting no change"}}, "atoms_in_the_cell": {"C": 33, "Si": 67}, "density_g_per_cm3": 2.376, "youngs_modulus_gpa": 163.689, "mean_coordination": 3.84, "mean_bond_length_angstrom": 2.089, "formation_energy_ev_per_atom": 0.296, "pressure_gpa": -6.509, "bulk_modulus_gpa": 82.987, "shear_modulus_gpa": 69.878, "failures": [], "structure_from_the_learned_potential": {"cubic_cell_side_angstrom": 11.677, "positions_angstrom": {"C": [[10.114, 2.745, 8.258], [2.835, 11.111, 9.359], [0.647, 1.537, 9.973], [6.945, 0.278, 5.89], [1.009, 7.453, 8.877], [8.982, 5.461, 0.572], [0.368, 4.903, 6.998], [1.358, 7.55, 2.491], [4.021, 0.909, 7.181], [0.514, 4.906, 1.013], [8.131, 11.174, 8.894], [3.115, 8.633, 6.964], [0.678, 5.035, 4.261], [2.516, 2.495, 5.29], [9.876, 5.755, 9.175], [5.539, 10.067, 8.123], [6.777, 9.393, 10.896], [11.083, 2.483, 5.336], [9.875, 8.849, 9.275], [5.53, 0.663, 10.239], [3.526, 2.863, 9.536], [0.254, 7.618, 5.513], [10.615, 3.334, 2.491], [3.918, 8.537, 10.117], [1.902, 9.214, 0.195], [0.634, 0.429, 7.219], [5.828, 7.431, 6.524], [11.068, 7.623, 0.016], [2.153, 10.921, 5.154], [7.174, 7.451, 9.118], [3.401, 5.671, 7.829], [0.958, 4.556, 9.587], [9.77, 3.169, 11.143]], "Si": [[8.812, 9.653, 7.912], [11.018, 4.409, 8.468], [1.708, 5.091, 11.222], [4.3, 2.581, 6.319], [1.101, 6.782, 4.06], [7.851, 3.659, 4.55], [8.04, 8.258, 2.253], [5.677, 7.8, 10.428], [6.078, 7.012, 3.077], [8.501, 0.28, 0.835], [8.453, 8.997, 4.488], [7.427, 11.154, 4.185], [9.946, 2.498, 3.905], [4.262, 4.07, 8.153], [8.632, 5.583, 5.853], [9.312, 0.07, 10.268], [2.297, 0.821, 6.232], [2.328, 2.165, 3.317], [0.576, 6.725, 1.114], [9.257, 7.278, 0.519], [2.215, 7.735, 10.519], [3.773, 9.577, 8.534], [10.977, 10.249, 9.993], [0.618, 3.947, 2.693], [2.355, 9.033, 2.06], [4.16, 7.077, 7.046], [3.764, 3.852, 11.298], [3.99, 0.995, 9.114], [9.399, 0.3, 3.029], [5.269, 11.209, 6.614], [1.609, 5.703, 8.236], [6.797, 2.103, 9.976], [4.688, 0.388, 0.436], [1.01, 11.658, 9.056], [5.603, 10.827, 2.465], [4.178, 2.555, 1.639], [1.697, 2.887, 9.687], [3.66, 9.764, 5.444], [8.171, 2.47, 8.058], [4.421, 8.898, 3.238], [10.535, 1.977, 9.951], [6.464, 4.354, 9.209], [3.215, 10.257, 11.03], [10.911, 7.343, 9.669], [8.083, 2.507, 0.163], [0.853, 3.636, 5.563], [9.066, 4.772, 10.52], [7.318, 4.624, 0.975], [5.632, 5.438, 11.157], [8.514, 0.225, 7.098], [6.141, 4.475, 2.949], [7.143, 10.014, 0.958], [7.027, 7.224, 5.197], [10.4, 4.164, 0.945], [0.584, 10.492, 6.22], [11.243, 10.402, 2.745], [6.649, 8.564, 7.689], [6.45, 10.794, 9.594], [1.736, 11.282, 3.316], [8.085, 5.942, 8.31], [10.873, 9.162, 4.818], [8.284, 8.37, 10.312], [6.732, 2.207, 6.008], [10.755, 1.555, 6.868], [1.222, 8.417, 7.142], [11.122, 5.853, 5.678], [0.008, 9.441, 0.38]]}}, "structure_relaxed_by_dft": {"cubic_cell_side_angstrom": 11.677, "positions_angstrom": {"C": [[10.114, 2.723, 8.25], [2.835, 11.114, 9.372], [0.645, 1.538, 9.991], [6.933, 0.255, 5.865], [1.003, 7.447, 8.871], [8.979, 5.476, 0.581], [0.375, 4.889, 6.994], [1.372, 7.54, 2.513], [4.026, 0.894, 7.18], [0.515, 4.91, 1.017], [8.13, 11.191, 8.884], [3.111, 8.644, 6.974], [0.7, 5.017, 4.259], [2.524, 2.481, 5.282], [9.871, 5.76, 9.168], [5.53, 10.069, 8.13], [6.783, 9.406, 10.888], [11.114, 2.459, 5.321], [9.872, 8.863, 9.282], [5.54, 0.695, 10.225], [3.512, 2.865, 9.544], [0.239, 7.62, 5.522], [10.629, 3.342, 2.508], [3.919, 8.551, 10.123], [1.905, 9.202, 0.201], [0.636, 0.424, 7.235], [5.825, 7.46, 6.501], [11.073, 7.633, 0.026], [2.15, 10.91, 5.146], [7.164, 7.433, 9.118], [3.4, 5.691, 7.832], [0.935, 4.553, 9.583], [9.769, 3.181, 11.139]], "Si": [[8.794, 9.658, 7.924], [11.016, 4.399, 8.457], [1.693, 5.13, 11.209], [4.303, 2.567, 6.303], [1.123, 6.768, 4.088], [7.879, 3.666, 4.562], [8.058, 8.308, 2.246], [5.674, 7.813, 10.414], [6.107, 7.024, 3.059], [8.499, 0.299, 0.841], [8.428, 9.007, 4.479], [7.386, 11.152, 4.143], [9.964, 2.48, 3.905], [4.236, 4.067, 8.131], [8.638, 5.571, 5.86], [9.314, 0.071, 10.276], [2.301, 0.804, 6.229], [2.312, 2.138, 3.299], [0.521, 6.724, 1.173], [9.259, 7.302, 0.542], [2.224, 7.721, 10.527], [3.765, 9.585, 8.536], [10.981, 10.262, 10.016], [0.64, 3.927, 2.682], [2.374, 9.04, 2.072], [4.165, 7.092, 7.034], [3.761, 3.875, 11.299], [3.986, 0.992, 9.104], [9.389, 0.305, 3.036], [5.265, 11.186, 6.604], [1.6, 5.706, 8.222], [6.804, 2.15, 9.964], [4.685, 0.39, 0.449], [1.016, 11.652, 9.068], [5.573, 10.842, 2.48], [4.165, 2.551, 1.638], [1.687, 2.895, 9.696], [3.665, 9.748, 5.432], [8.215, 2.299, 8.053], [4.439, 8.877, 3.22], [10.529, 1.978, 9.952], [6.378, 4.369, 9.223], [3.214, 10.253, 11.036], [10.916, 7.357, 9.656], [8.068, 2.52, 0.166], [0.875, 3.629, 5.55], [9.191, 4.815, 10.568], [7.308, 4.624, 0.987], [5.63, 5.454, 11.171], [8.526, 0.131, 7.008], [6.169, 4.508, 2.988], [7.129, 10.046, 0.956], [7.051, 7.219, 5.192], [10.401, 4.161, 0.977], [0.583, 10.496, 6.217], [11.22, 10.427, 2.752], [6.63, 8.572, 7.694], [6.446, 10.814, 9.578], [1.731, 11.258, 3.292], [8.059, 5.909, 8.301], [10.853, 9.176, 4.809], [8.283, 8.365, 10.322], [6.738, 2.203, 5.993], [10.787, 1.549, 6.855], [1.216, 8.422, 7.152], [11.12, 5.84, 5.679], [0.012, 9.451, 0.39]]}}, "run_times": ["melt and quenches on learned NEPs in LAMMPS, and an anneal on PET-MAD-S 1.6, 6 runs (100 atoms): 2,255 to 2,467 s each on 4 vCPUs (Intel Xeon).", "r²SCAN+rVV10 relaxation in VASP, 6 runs (100 atoms): 475 to 924 s each on 16 vCPUs (AMD EPYC, Intel Xeon).", "r²SCAN response to a field in VASP, with no result: 48 s on 16 vCPUs (Intel Xeon).", "r²SCAN+rVV10 elastic constants in VASP, 6 runs (100 atoms): 916 to 1,349 s each on 16 vCPUs (AMD EPYC, Intel Xeon).", "HSE06 levels in VASP, 4 runs (100 atoms): 89 to 227 s each on 16 vCPUs (AMD EPYC, Intel Xeon).", "r²SCAN optical spectrum in VASP, 4 runs (100 atoms): 288 to 1,247 s each on 16 vCPUs (AMD EPYC, Intel Xeon).", "r²SCAN response to a field in VASP, 3 runs (100 atoms): 2,238 to 2,607 s each on 16 vCPUs (AMD EPYC, Intel Xeon).", "r²SCAN+rVV10 force constants in VASP, 3 runs (100 atoms): 478 to 778 s each on 16 vCPUs (AMD EPYC)."]}